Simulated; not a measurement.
{"formula": "RbVP2S7", "space_group": "C2", "property": "surface energy and band edges", "of": {"face": "(1 1 1)", "terminations": ["S, with S at 0.10 Å and V at 0.76 Å beneath it as cut", "P, with S at 0.41 Å beneath it as cut"]}, "method": {"name": "r²SCAN+rVV10 on a slab, with HSE06 for the band edges that are marked so", "program": "dft"}, "notes": ["The cut breaks 8.2 Rb–S (3.43 to 4.13 Å), 1.6 P–S (2.01 Å) and 1.6 V–S (2.42 Å) bonds per nm², for the two new faces together.", "The slab's two sides differ, so its energy and stress are their means, and any pair of numbers is in the order of the terminations.", "The slab is bare and stoichiometric. A learned potential (PET-OMat) chose its cut and starting positions, from which r²SCAN+rVV10 relaxed it, with its middle held.", "The remaining notes are on the crystal's structure and ground state.", "Without a U, the gap in r²SCAN+rVV10 of a compound with moments on an open d shell can be several times too narrow.", "r²SCAN+rVV10 can choose the wrong magnetic order, or give one to a crystal that really has none."], "caution": "Some of these results are doubtful; see the notes after them.", "structure": {"cell": {"a": 8.589, "b": 9.572, "c": 6.431, "beta": 97.83}, "sites": [["Rb", "2a", 0, 0, 0], ["V", "2b", 0, 0.3837, 0.5], ["P", "4c", 0.198, 0.7398, 0.5851], ["S", "2b", 0, 0.875, 0.5], ["S", "4c", 0.1322, 0.5672, 0.7286], ["S", "4c", 0.1602, 0.3589, 0.2116], ["S", "4c", 0.1915, 0.221, 0.6732]], "relaxed_in": "r²SCAN+rVV10", "starting_structure": "a calculated one from the Materials Project", "slab": {"atoms": 110, "thickness_A": 21.4, "surface_cell": {"a": 11.41, "b": 11.53, "gamma": 68.2}}}, "values": {"mean_surface_energy_J_per_m2": null, "ionisation_energy_eV": null, "electron_affinity_eV": null}, "ground_state": {"method": "r²SCAN+rVV10", "program": "dft", "energy_above_hull_meV_per_atom": 0, "magnetic_order": "antiferromagnetic"}, "notes_on_the_results": {"notes": ["The slab, or the cell that it's set against, may not have kept the crystal's state of spins and orbitals, since the slab has under a quarter of that cell's gap. So its figures are unreliable, and none is given as a value."], "on_the_method": {"known_error": "None applies, since it gives no value."}}, "run_times": {"this_property": ["The learned potential PET-OMat, first guess at the structure, which DFT may not use (22 atoms): 13 s on 4 vCPUs (Intel Xeon).", "The learned potential PET-OMat, screening and relaxations of candidate slabs, 4 runs (at most 96 atoms): from 1.7 min (1 face) to 7.9 min (14 faces) on 16 vCPUs (AMD EPYC), summing to 14 min.", "r²SCAN+rVV10 relaxation in a fixed cell, 10 runs (spin-polarised, cell with vacuum): from 2.3 min (44 atoms, 9 k-points, 7 steps) to 8.9 min (66 atoms, 9 k-points, 8 steps) on 16 vCPUs, summing to 48 min.", "r²SCAN+rVV10 relaxation in a fixed cell, 2 runs (110 atoms, 16 k-points, spin-polarised, cell with vacuum): 8.8 min (5 steps) and 15 min (9 steps) on 32 vCPUs (Intel Xeon).", "r²SCAN+rVV10 single point, 24 runs (spin-polarised): from 11 s (22 atoms, 63 k-points) to 26 min (110 atoms, 25 k-points, cell with vacuum) on 16 vCPUs, summing to 1.7 h.", "r²SCAN+rVV10 single point, 2 runs (110 atoms, 25 k-points, spin-polarised, cell with vacuum): 8.5 to 13 min each on 32 vCPUs (Intel Xeon).", "r²SCAN+rVV10 single point with band energies, 5 runs (spin-polarised): from 10 s (22 atoms, 16 k-points, bands at 1 k-point) to 7.0 min (66 atoms, 9 k-points, bands at 14 k-points, cell with vacuum) on 16 vCPUs (Intel Xeon), summing to 17 min.", "r²SCAN+rVV10 single point with band energies, 2 runs (110 atoms, 25 k-points, bands at 14 k-points, spin-polarised, cell with vacuum): 14 to 16 min each on 32 vCPUs (Intel Xeon).", "HSE06 single point with band energies (22 atoms, 16 k-points, bands at 1 k-point, spin-polarised): 51 s on 16 vCPUs (Intel Xeon).", "HSE06 single point, 5 runs (4 k-points, spin-polarised, cell with vacuum): from 3.9 min (44 atoms) to 20 min (66 atoms) on 16 vCPUs (Intel Xeon), summing to 52 min.", "Together these used 103 vCPU-hours.", "These runs were for 7 cuts of its faces together."]}}